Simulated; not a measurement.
{"formula": "MgMnIn4S8", "space_group": "R3m", "property": "band gap", "method": {"name": "HSE06, without phonons or spin–orbit coupling", "program": "dft", "known_error": "In our tests on eight chalcogenides of divalent manganese, HSE06 missed the measured gap by 0.3 eV on average, and was about 1 eV too narrow in the one oxide."}, "notes": ["Whether the gap is direct is judged in the zone of the magnetic cell, which is twice as large as the crystal's primitive cell and folds its bands.", "HSE06 can hold up moments and open a false gap in a compound that is really a metal, as many with one d electron or a mixed valence are.", "HSE06 with spin–orbit coupling isn't set up here for magnets.", "Spin–orbit coupling, which is left out, may change this gap.", "The remaining notes are on the crystal's structure and ground state.", "r²SCAN can choose the wrong magnetic order, or give one to a crystal that really has none."], "values": {"band_gap_eV": 1.09, "gap_type": "direct", "least_direct_gap_eV": 1.09, "band_gap_with_spin_orbit_eV": null}, "structure": {"cell": {"a": 7.652, "c": 18.526}, "sites": [["Mg", "3a", 0, 0, 0], ["Mn", "3a", 0, 0, 0.3753], ["In", "3a", 0, 0, 0.7607], ["In", "9b", 0.1625, 0.8375, 0.2144], ["S", "3a", 0, 0, 0.1342], ["S", "3a", 0, 0, 0.6238], ["S", "9b", 0.1525, 0.8475, 0.4642], ["S", "9b", 0.1768, 0.8232, 0.9613]], "relaxed_in": "r²SCAN", "starting_structure": "a calculated one from the Alexandria database"}, "ground_state": {"method": "r²SCAN", "program": "dft", "energy_above_hull_meV_per_atom": 18, "band_gap_eV": 0.31, "magnetic_order": "antiferromagnetic"}, "run_times": {"this_property": ["HSE06 single point with band energies (28 atoms, 12 k-points, bands at 7 k-points, spin-polarised): 2.8 min on 16 vCPUs (AMD EPYC)."]}}